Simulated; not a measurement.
{"formula": "CsAgV2Cl8", "space_group": "P-3", "property": "band gap", "method": {"name": "HSE06, without phonons or spin–orbit coupling", "program": "dft", "known_error": "In our tests on 44 magnetic insulators of 3d metals, HSE06 missed the measured gap, mostly an edge of absorption, by 0.7 eV on average, and was usually too wide."}, "notes": ["Excitations within a partly filled d shell can absorb light far below this gap.", "Coordinates of k are in the reciprocal axes of the conventional cell.", "The remaining notes are on the crystal's structure and ground state.", "r²SCAN+U+rVV10 can choose the wrong magnetic order, or give one to a crystal that really has none."], "caution": "The crystal's structure or ground state is in some doubt; see the notes after the results.", "values": {"band_gap_eV": 3.26, "gap_type": "direct", "valence_top_at": "M", "conduction_bottom_at": "M", "least_direct_gap_eV": 3.26, "sizes_of_the_largest_moments_within_atomic_spheres_μB": {"V": 1.66}}, "structure": {"cell": {"a": 6.446, "c": 9.212}, "sites": [["Cs", "1a", 0, 0, 0], ["Ag", "1b", 0, 0, 0.5], ["V", "2d", "1/3", "2/3", 0.2575], ["Cl", "2d", "1/3", "2/3", 0.0153], ["Cl", "6g", -0.0036, 0.3351, 0.3246]], "relaxed_in": "r²SCAN+U+rVV10 (U = 1 eV on V)", "starting_structure": "a calculated one from the Alexandria database"}, "ground_state": {"method": "r²SCAN+U+rVV10", "program": "dft", "energy_above_hull_meV_per_atom": 89, "band_gap_eV": 2.02, "magnetic_order": "ferromagnetic", "kind_of_order_is_decided_in_this_method": false}, "notes_on_the_results": {"notes": ["Both edges belong to the majority spin.", "The valence bands are as high at a point near k = (0.02, 0.32, 0.06), to within 0.01 eV.", "The remaining notes are on the crystal's structure and ground state.", "The magnetic order is undecided, since the lowest states are too close to rank with confidence.", "The gap depends on the order: in r²SCAN+U+rVV10 and on the same k-points, another state, with opposed spins and no net moment, has a gap that is 0.17 eV wider."]}, "run_times": {"this_property": ["HSE06 single point with band energies (12 atoms, 24 k-points, bands at 2 k-points, spin-polarised): 38 s on 16 vCPUs (Intel Xeon)."]}}